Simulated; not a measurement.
{"reaction": "Mg(SH)2 → Mg(SH) + SH", "what": "Loss of SH from bis(sulfanyl)magnesium as a radical, in the gas", "ligands": {"SH": "sulfanyl"}, "about": "Each species is calculated as one uncharged molecule in vacuum, in its lowest form found, whatever its form in a real solid, liquid or vapour. Molecules are chosen to fill series, and some have never been made.", "series": ["Loss of SH from M(SH)2 as a radical, in the gas", "Loss of X from MgX2 as a radical, in the gas", "Loss of SH from Mg(SH)Z as a radical, in the gas"], "method": {"program": "The DFT code, in Gaussian basis sets, with all electrons and scalar relativity (X2C).", "structures": "Shapes, conformers and spins were searched with the learned potential OrbMol-v2. The lowest few of each spin were then relaxed in PBE0-D3(BJ), which also gave the harmonic vibrations. That used x2c-TZVPPall on C and H, and the energies' basis on other atoms.", "energies": "Single points on those structures, each with a search for lower electronic states, in x2c-TZVPPall (quadruple zeta from K on) with added diffuse functions, and with no counterpoise correction. Open shells are unrestricted, and so is a singlet where that lowers it. Each species has the spin that is lowest in ωB97M-V, which is the main method. ωB97M(2) is a double hybrid.", "CCSD(T)": "On restricted Hartree–Fock orbitals, in x2c-TZVPPall, plus MP2's change on going to x2c-QZVPPall with added diffuse functions. Hf to Hg instead have cc-pwCVTZ-PP and cc-pwCVQZ-PP, with core potentials. The valence is correlated, with any shells just under it, and the rest is frozen. It isn't extrapolated to a complete basis.", "thermal_terms": "An ideal gas at 1 bar, of rigid rotors with PBE0-D3(BJ)'s unscaled harmonic vibrations. The entropy of modes under about 100 cm⁻¹ is damped by Grimme's formula. Only one conformer counts, so entropies and free energies of floppy molecules are rough. All the methods share these terms, and the spin–orbit shift.", "charges_and_bond_orders": "Intrinsic charges and spin populations come from the DFT code's own form of intrinsic atomic orbitals, and bond orders are Wiberg–Mayer indices in similar orbitals.", "spin_orbit_coupling": "Only degenerate radicals' first-order lowering is counted, from their PBE0 orbitals, or for a free atom from the DFT code's built-in PBE atom."}, "check_against_measurements": "This reaction counts as unchecked, as the check had too few cases like it. On 36 measured main-group bond enthalpies (nearly all to H, halogens or alkyls, and none of them to Ga or In), ωB97M-V is off by a mean of 10 kJ/mol (3.1%), and passes the marks that were set beforehand.", "check_of_the_search": "Of 139 random reactions that were searched again, with 2.5 times the effort and other random starts, 0 of 263 species and 2 of 32 saddles came out over 4 kJ/mol lower. The largest fall in a barrier was 41 kJ/mol (13%). The reaction enthalpies moved by a mean of 0.1 kJ/mol (0.04%). That leaves out 1 whose repeat hadn't ended.", "products_less_reactants": {"enthalpy_at_298_K_kJ_per_mol": {"ωB97M-V": 353.2, "PBE0-D3(BJ)": 335.7, "r²SCAN-D4": 336.7, "ωB97M(2)": 338.7, "CCSD(T)": 345.4}, "agreement": "The 5 values agree on its sign. They span 18 kJ/mol, or 5% of ωB97M-V's.", "its_parts_kJ_per_mol": {"ωB97M-V electronic energy": 361.1, "spin–orbit shift": -2.3, "PBE0-D3(BJ) zero-point energy": -7.8, "heating to 298 K": 2.2}, "PBE0-D3(BJ)_entropy_at_298_K_J_per_mol_K": 134, "ωB97M-V_Gibbs_energy_at_1_bar_kJ_per_mol": {"298 K": 313, "500 K": 285, "700 K": 257}, "D3(BJ)_dispersion's_part_of_PBE0's_value_kJ_per_mol": 2.9}, "the_broken_bond_in_PBE0-D3(BJ)": {"ligand": "SH", "distances_Å": {"Mg–S": 2.284}, "bond_order": 0.49, "relaxed_force_constant_N_per_m": 166, "ligand's_intrinsic_charge_e": -0.73, "ligand's_Bader_charge_e": -0.8, "electronic_energy_to_part_the_unrelaxed_fragments_kJ_per_mol": 343, "their_relaxation_afterwards_kJ_per_mol": {"the rest": -1, "the ligand": 0}}, "ceilings_on_the_rate": {"method": "A rough ceiling, as no path was searched: the equilibrium constant, times the rate at which the two products would rejoin if every collision of hard spheres 5 Å across did so, and at most kT/h. A barrier to rejoining, a change of spin or the need to line up makes the real rate lower, perhaps by powers of ten. It's the forward rate alone, in the high-pressure limit, so a small molecule at a reactor's pressure can be far slower, and a surface far faster. The rates aren't checked against measurements, and an error of 10 kJ/mol changes one 8-fold at 300 °C. The methods share their entropies, whose error can be tenfold too, and isn't in the spread.", "200 °C": {"log10_of_the_rate_per_s": {"ωB97M-V": -21.9, "PBE0-D3(BJ)": -20.0, "r²SCAN-D4": -20.1, "ωB97M(2)": -20.3, "CCSD(T)": -21.1}, "spread_across_methods_in_powers_of_ten": 1.9, "in_ωB97M-V": {"set_by": "the products' parting", "ΔH_kJ_per_mol": 352, "log10_of_the_prefactor_of_exp(−ΔH/RT)_per_s": 17.0}}, "300 °C": {"log10_of_the_rate_per_s": {"ωB97M-V": -15.1, "PBE0-D3(BJ)": -13.5, "r²SCAN-D4": -13.6, "ωB97M(2)": -13.8, "CCSD(T)": -14.4}, "spread_across_methods_in_powers_of_ten": 1.6, "in_ωB97M-V": {"set_by": "the products' parting", "ΔH_kJ_per_mol": 352, "log10_of_the_prefactor_of_exp(−ΔH/RT)_per_s": 16.9}}, "400 °C": {"log10_of_the_rate_per_s": {"ωB97M-V": -10.4, "PBE0-D3(BJ)": -9.0, "r²SCAN-D4": -9.1, "ωB97M(2)": -9.2, "CCSD(T)": -9.8}, "spread_across_methods_in_powers_of_ten": 1.4, "in_ωB97M-V": {"set_by": "the products' parting", "ΔH_kJ_per_mol": 351, "log10_of_the_prefactor_of_exp(−ΔH/RT)_per_s": 16.8}}}, "species": [{"species": "Mg(SH)2", "name": "bis(sulfanyl)magnesium", "formula": "H2MgS2", "spin": "singlet", "starts_relaxed": {"by the learned potential": 32, "by DFT, until clearly higher": 4}, "in_PBE0-D3(BJ)": {"bonds_to_the_centre": [{"ligand": "SH", "count": 2, "distances_Å": {"Mg–S": 2.284}, "bond_order": 0.49, "relaxed_force_constant_N_per_m": 166, "ligand's_intrinsic_charge_e": -0.73}], "angles_degrees": {"S–Mg–S": [179]}, "centre's_charge_e": {"intrinsic": 1.47, "Bader": 1.6}, "dipole_moment_D": 0.77, "highest_filled_level_eV": -7.31, "orbital_gap_eV": 5.76, "zero_point_energy_kJ_per_mol": 45.4, "entropy_at_298_K_J_per_mol_K": 321, "strongest_harmonic_infrared_bands_[cm⁻¹,km/mol]": [[522, 12], [534, 1], [569, 112], [2695, 4]], "atoms_Å": "Mg 0.000 0.000 0.000; S -0.943 -2.072 -0.178; H 0.230 -2.683 0.066; S 0.933 2.079 0.151; H 0.672 2.159 1.468"}}, {"species": "Mg(SH)", "name": "(sulfanyl)magnesium", "formula": "HMgS", "spin": "doublet", "⟨S²⟩_in_ωB97M-V": 0.752, "starts_relaxed": {"by the learned potential": 8, "by DFT, until clearly higher": 3}, "in_PBE0-D3(BJ)": {"bonds_to_the_centre": [{"ligand": "SH", "count": 1, "distances_Å": {"Mg–S": 2.326}, "bond_order": 0.47, "relaxed_force_constant_N_per_m": 137, "ligand's_intrinsic_charge_e": -0.8}], "centre's_charge_e": {"intrinsic": 0.8, "Bader": 0.8}, "centre's_intrinsic_spin_population": 0.8, "dipole_moment_D": 2.81, "highest_filled_level_eV": -5.42, "orbital_gap_eV": 2.75, "zero_point_energy_kJ_per_mol": 21.4, "entropy_at_298_K_J_per_mol_K": 259, "strongest_harmonic_infrared_bands_[cm⁻¹,km/mol]": [[403, 38], [490, 23], [2689, 1]], "atoms_Å": "Mg 0.000 0.000 0.000; S -0.346 0.210 2.291; H -0.486 -1.121 2.425"}}, {"species": "SH", "name": "sulfanyl radical", "formula": "HS", "smiles": "[SH]", "spin": "doublet", "⟨S²⟩_in_ωB97M-V": 0.753}], "run_times": ["search over shapes, conformers and spins, with the learned potential OrbMol-v2, 3 runs (2 to 5 atoms): 11 to 24 s each on 4 vCPUs (AMD EPYC).", "PBE0-D3(BJ) relaxations and vibrations, in the DFT code, 3 runs (2 to 5 atoms): 5 to 81 s each on 4 vCPUs (AMD EPYC).", "single points in four functionals, with PBE0's charges and bond orders, in the DFT code, 3 runs (2 to 5 atoms): 8 to 33 s each on 4 vCPUs (AMD EPYC).", "CCSD(T) in a triple-zeta basis, and MP2 in a quadruple-zeta one, in the DFT code (5 atoms): 13 s on 8 vCPUs (AMD EPYC).", "CCSD(T) in a triple-zeta basis, and MP2 in a quadruple-zeta one, in the DFT code, 2 runs (2 to 3 atoms): 4 to 12 s each on 4 vCPUs (AMD EPYC).", "PBE0-D3(BJ) single points of the two unrelaxed fragments, in the DFT code (3 atoms): 6 s on 4 vCPUs (AMD EPYC)."]}